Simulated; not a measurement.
{"formula": "SnS2", "space_group": "P-3m1", "property": "an insulator's onset of absorption, refractive index and limiting solar efficiency", "method": {"name": "an absorption spectrum, starting from the crystal as relaxed in r²SCAN+rVV10", "program": "dft", "settings": {"gap": "G0W0", "wavelength": 589, "thickness": 500}, "run_in": "r²SCAN+rVV10", "by_quantity": ["optical gap: r²SCAN+rVV10 with independent particles and G₀W₀'s gap, where absorption reaches 1 per μm; by direct transitions alone, 0.42 eV above the indirect gap", "band gap: G₀W₀ from r²SCAN", "birefringence: r²SCAN+rVV10 with independent particles and G₀W₀'s gap, at 589 nm; in size", "birefringence: r²SCAN+rVV10 with independent particles and G₀W₀'s gap, at long wavelengths; in size", "electronic permittivity: r²SCAN+rVV10 with independent particles and G₀W₀'s gap; a mean over directions", "refractive index: r²SCAN+rVV10 with independent particles and G₀W₀'s gap, at 589 nm; a mean over directions", "refractive index: r²SCAN+rVV10 with independent particles and G₀W₀'s gap, at long wavelengths; a mean over directions"], "in_general": "Direct transitions are summed as independent particles, usually on r²SCAN's bands, and all are moved by one shift, to the chosen method's least direct gap. Excitons, local fields, phonons and spin–orbit coupling are left out. Abbe numbers are typically a quarter too high, and absorption near the edge is often only half the measured. The DFT code gives the shifted dielectric function and the gap's transitions, from few k-points, since it interpolates by k·p theory. Our own scripts work out the absorption, indices, Kane energy and a film's limiting efficiency under NREL's ASTM G173 spectrum.", "caveats": ["A shift to G₀W₀'s gap, with no excitons to draw the absorption back down, tends to make the index and its dispersion too low, most where the gap is wide."]}, "notes": ["Local fields would lower the index and the absorption most for light polarised perpendicular to its layers.", "A shift to G₀W₀'s gap, with no excitons to draw the absorption back down, tends to make the index and its dispersion too low, most where the gap is wide. Our tests of the index and the Abbe number were with HSE06's gap."], "structure": {"cell": {"a": 3.661, "c": 5.965}, "sites": [["Sn", "1a", 0, 0, 0], ["S", "2d", "1/3", "2/3", 0.2455]], "relaxed_in": "r²SCAN+rVV10", "starting_structure": "a measured one from the Crystallography Open Database"}, "values": {"photon_energy_at_which_absorption_reaches_1_per_μm_in_eV": "3.01 (by direct transitions alone, 0.42 eV above the indirect gap)", "height_of_the_onset_of_absorption_above_the_band_gap_in_eV": 0.42, "Kane_energy_of_the_transition_across_the_least_direct_gap_in_eV": 0.19, "spread_of_the_onset_of_absorption_between_polarisations_in_eV": 0.04, "absorption_coefficient_at_589_nm_in_per_μm": 0, "limiting_solar_efficiency_of_a_film_500_nm_thick_in_%": 3.8, "refractive_index_at_589_nm": 2.76, "refractive_index_at_589_nm_if_that_lies_below_the_direct_gap": 2.76, "long-wave_refractive_index_by_independent_particles": 2.6, "electronic_permittivity_by_independent_particles": 6.75, "birefringence_at_589_nm": 0.111, "birefringence_at_589_nm_if_that_lies_below_the_direct_gap": 0.111, "long-wave_birefringence_by_independent_particles": 0.119, "Abbe_number": 11.8, "band_gap_by_G₀W₀_to_which_the_spectrum_is_moved_in_eV": 2.59}, "notes_on_the_results": {"notes": ["Optical spectrum by independent particles, in the DFT code with r²SCAN+rVV10, without excitons, local fields, phonons or spin–orbit coupling. Every transition is moved up by 0.78 eV, which makes the least direct gap the same as in G₀W₀ from r²SCAN, 2.98 eV. The band gap in G₀W₀ from r²SCAN is 2.59 eV, and without phonons nothing is absorbed between the two.", "The transition across r²SCAN+rVV10's least direct gap, at a point near k = (0, 0.46, 0.24), is weak: its Kane energy 2|p|²/m is 0.19 eV, as a mean over polarisations (0.29 across c and 0.00 along c). The first one at that point whose mean Kane energy is 1 eV or more lies 2.09 eV higher.", "Averaged over polarisations, absorption reaches 1 per μm (10⁴ cm⁻¹) at 3.01 eV, which is 0.42 eV above the band gap of 2.59 eV, and 10 per μm at 3.26 eV. At 589 nm (2.10 eV) there is none.", "The polarisations' onsets lie close together: their spread, from where one reaches 1 per μm to where all do, is 0.04 eV.", "Up to 10 eV, the mean ε₂ has peaks of 4.1 at 4.1 eV, 11 at 5.4 eV and 14 at 6.8 eV.", "With the ions held, the mean permittivity is 6.75 in the static limit, for a long-wave index of 2.60 and a birefringence of 0.119. At 589 nm the mean refractive index is 2.76 (2.80 across c and 2.69 along c), with a birefringence of 0.111. The mean index rises by 0.1497 from 656 to 486 nm, for an Abbe number of 11.8.", "Sunlight (AM1.5G) offers 5.2 mA/cm² above the band gap of 2.59 eV, of which a film 500 nm thick on a mirror, with no reflection at its front, absorbs 1.8 by direct transitions. With only the radiative loss of a perfect absorber with that gap, the film's efficiency would be 3.8%."]}, "run_times": {"this_calculation": ["G₀W₀@r²SCAN quasiparticle energies with their ground state, 6 runs (3 atoms): from 3 s (9 k-points, 170 bands, 100 eV screening cutoff) to 1.9 min (9 k-points, 1,275 bands, 400 eV screening cutoff) on 4 vCPUs (AMD EPYC), summing to 4.0 min.", "r²SCAN+rVV10 single point with band energies (3 atoms, 196 k-points, bands at 28 k-points): 2 s on 4 vCPUs (AMD EPYC).", "r²SCAN+rVV10 single point with independent-particle optics, 2 runs (3 atoms, 288 k-points): 4 s (1 k-point for the optics, 6 empty bands) and 11 s (14 empty bands) on 4 vCPUs (Intel Xeon).", "Together these used 17 vCPU-minutes."]}}